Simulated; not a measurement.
{"formula": "Ag3In(PO4)2", "space_group": "C2/m", "property": "vacancy", "of": {"defect": "Ag vacancy", "site": ["Ag", "4i", 0.338, 0, 0.83], "charge": 0}, "method": {"name": "r²SCAN supercell, relaxed in a fixed cell", "program": "dft", "known_error": "In 25 pure metals the vacancy's energy was 0.3 eV from the measured one on average and up to 1.1 eV off, and five vacancies other than O's in compounds with a gap were 0.2 to 1.1 eV too low; no alloy or metallic compound was checked, and of magnetic compounds only two oxides, whose O vacancies were 0.3 and 0.9 eV too high."}, "notes": ["It is in a supercell of 112 atoms that repeats every 11.0 Å.", "In the compound the chemical potential of Ag is at most its element's, and wherever it is lower, the vacancy costs less by as much.", "Only the neutral defect was calculated, though in a crystal with a gap a charged one may cost less.", "An element's sites are numbered in the order in which the structure lists them.", "The remaining notes are on the crystal's structure and ground state.", "r²SCAN puts Cu's and Ag's filled d levels too high, so such a compound's gap is typically 0.8 to 1.5 eV too narrow, and can close."], "caution": "Some of these results are doubtful; see the notes after them.", "values": {"formation_energy_with_its_atom_put_in_its_element_eV": 0.8, "the_same_with_no_atom_moved_eV": 1.14, "element_as": "fcc Ag (space group Fm-3m)", "change_of_net_moment_muB": 0.9}, "structure": {"cell": {"a": 8.731, "b": 5.52, "c": 7.36, "beta": 94.56}, "sites": [["Ag", "2a", 0, 0, 0], ["Ag", "4i", 0.338, 0, 0.83], ["In", "2c", 0, 0, 0.5], ["P", "4i", 0.3385, 0, 0.2926], ["O", "4i", 0.2383, 0, 0.4528], ["O", "4i", 0.2415, 0, 0.1089], ["O", "8j", 0.0545, 0.274, 0.7032]], "relaxed_in": "r²SCAN", "starting_structure": "a calculated one from the Materials Project"}, "ground_state": {"method": "r²SCAN", "program": "dft", "energy_above_hull_meV_per_atom": 5, "magnetic_order": "none"}, "notes_on_the_results": {"notes": ["Another defect let the crystal relax to a form that is 3 meV per atom lower, so the crystal is unstable at 0 K.", "Of the sites that DFT relaxed, the cheapest is Ag2.", "Relaxing moves the nearest atoms: 3 O by under 0.01 Å on average. The distances that shorten by 0.4 Å or more, to under 3.6 Å, are 1 Ag–Ag from 3.62 to 3.15 Å, 4 Ag–P from 3.84 to 3.41 Å and 4 Ag–O from 3.69 to 3.23 Å. Further out, 2 Ag move by 0.6 Å.", "The crystal's gap in r²SCAN is 1.77 eV, and the vacancy leaves 1.0 holes in the valence band or near it. Electrons or holes crowd the band of so small a cell, and an estimate of that, 0.08 eV, has been taken off the energy.", "Many real oxides, nitrides and halides trap a hole on one or two anions beside a cation's vacancy, and a functional without exact exchange tends to spread it. So such a vacancy's empty levels may lie much deeper in the gap, and nothing here shows that it is a shallow acceptor.", "The vacancy is set against the supercell relaxed without it, which lies 0.07 eV under the undistorted crystal. A learned potential (PET-OMat) finds the crystal itself ready to distort, as DFT does, so DFT started from the undistorted crystal. Other minima weren't looked for, and one may be lower. Also relaxed: Ag1, 0.10 eV higher (its largest move is Ag's 0.59 Å and its shortest new contact is Ag–O at 2.43 Å)."]}, "run_times": {"this_property": ["The learned potential PET-OMat, relaxations of a supercell with a vacancy (111 atoms, 2 defect positions): 3.4 min on 16 vCPUs (Intel Xeon).", "r²SCAN relaxation in a fixed cell, 4 runs (111 atoms, 4 k-points): from 21 s (9 steps) to 52 s (spin-polarised, 4 steps) on 16 vCPUs, summing to 2.5 min.", "r²SCAN relaxation in a fixed cell (112 atoms, 4 k-points, 11 steps): 7 s on one H100 GPU.", "r²SCAN single point, 2 runs (111 atoms, spin-polarised): 5 s (4 k-points) and 5 s (16 k-points) on one H100 GPU.", "r²SCAN single point, 5 runs: from 4 s (14 atoms, 32 k-points) to 2.3 min (111 atoms, 4 k-points, spin-polarised) on 4 vCPUs, summing to 6.7 min.", "r²SCAN single point, 3 runs: from 56 s (112 atoms, 16 k-points) to 1.7 min (111 atoms, 16 k-points, spin-polarised) on 16 vCPUs, summing to 3.6 min.", "Together these used 3.0 vCPU-hours and 18 s of an H100.", "Its runs, timed or not, include those on the perfect crystal, but not any shared ones behind its element's energy."]}}